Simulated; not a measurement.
{"formula": "SrCaLa2In4", "space_group": "R-3m", "property": "Bader charges", "method": {"name": "r²SCAN, with Bader's analysis of the density", "program": "our DFT code", "known_error": "In our tests on over 100 crystals, our DFT code's and VASP's mean charges of an element differed by 0.01 e in the median, and by about 0.3 e at most, in perchlorates, where our DFT code's match a calculation with all the electrons."}, "notes": ["A Bader charge is not an oxidation state: in a salt it's usually smaller, and in an alloy it also counts how the atoms share the space.", "Our own script averages the atoms' charges, and gives any maximum of the density on a bond between two like atoms of a non-metal or metalloid to those atoms.", "Electrons between the atoms, as in an electride, count as an atom's unless the density has a maximum there."], "values": {"mean_charges_e": {"Sr": 1.27, "Ca": 1.33, "La": 1.24, "In": -1.27}, "mean_basin_volumes_Å3": {"Sr": 20.5, "Ca": 15.8, "La": 27.1, "In": 39.3}}, "structure": {"cell": {"a": 5.587, "c": 27.484}, "sites": [["Sr", "3a", 0, 0, 0], ["Ca", "3b", 0, 0, 0.5], ["La", "6c", 0, 0, 0.2485], ["In", "6c", 0, 0, 0.1262], ["In", "6c", 0, 0, 0.3769]], "relaxed_in": "r²SCAN", "starting_structure": "a calculated one from the Alexandria database"}, "ground_state": {"method": "r²SCAN", "program": "our DFT code", "energy_above_hull_meV_per_atom": 26, "magnetic_order": "none"}, "run_times": {"this_property": ["Our DFT code, r²SCAN single point with Bader charges (8 atoms, 392 k-points): 31 s on 4 vCPUs (AMD EPYC)."]}}